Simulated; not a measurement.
{"formula": "Cs2CrCl5", "space_group": "P4/mmm", "property": "effective masses", "method": {"name": "r²SCAN+U+rVV10 without spin–orbit coupling or phonons, as the bare bands' conductivity masses, averaged over each edge's carriers at 300 K", "program": "The DFT code and BoltzTraP2 26.3.1", "known_error": "We have no test on magnets, whose masses depend strongly on the functional and the U."}, "notes": ["A carrier's mass is the harmonic mean over directions.", "The distance to the next band is the least at one k-point, among the states within 0.1 eV of the edge.", "The moments are held in their order, which a real crystal may have lost at 300 K. Another order, even of nearly the same energy, can halve or double a heavy mass.", "Values are capped at 50 mₑ. A heavier mass is only rough, and the interpolation's noise can make it far too light.", "These masses can depend strongly on the U, and with the same U two codes differed by a quarter in one of our tests. Real carriers in such a crystal may hop as small polarons, which are left out.", "The remaining notes are on the crystal's structure and ground state.", "In our tests on five chlorides and bromides, the gap in r²SCAN with a U was up to 1.5 eV too narrow.", "r²SCAN+U+rVV10 can choose the wrong magnetic order, or give one to a crystal that really has none."], "structure": {"cell": {"a": 7.289, "c": 4.843}, "sites": [["Cs", "2e", 0, 0.5, 0.5], ["Cr", "1a", 0, 0, 0], ["Cl", "1b", 0, 0, 0.5], ["Cl", "4j", 0.2277, 0.2277, 0]], "relaxed_in": "r²SCAN+U+rVV10 (U = 1 eV on Cr)", "starting_structure": "a calculated one from the Alexandria database"}, "values": {"electron_mass_mₑ": 1.0, "electron_masses_by_direction_mₑ": {"in the ab plane": "over 50", "along c": 0.34}, "electron_density_of_states_mass_mₑ": 5.3, "effective_density_of_conduction_states_at_300_K_per_cm3": 3.1e+20, "distance_to_the_next_conduction_band_of_its_spin_eV": 1.04, "hole_mass_mₑ": 2.9, "hole_masses_by_direction_mₑ": {"in the ab plane": 1.9, "along c": "over 50"}, "hole_density_of_states_mass_mₑ": 4.3, "effective_density_of_valence_states_at_300_K_per_cm3": 2.3e+20, "distance_to_the_next_valence_band_of_its_spin_eV": 0.0}, "ground_state": {"method": "r²SCAN+U+rVV10", "program": "dft", "energy_above_hull_meV_per_atom": 40, "magnetic_order": "antiferromagnetic"}, "notes_on_the_results": {"notes": ["Electrons: 240 mₑ in the ab plane and 0.34 along c, with a harmonic mean of 1.01. Their density-of-states mass, with all bands and valleys, is 5.29 mₑ. At the edge's own wavevector, the next band of its spin lies 1.16 eV higher. Among the states within 0.1 eV of the edge, that vertical distance falls to about 1.04 eV.", "Holes: 1.94 mₑ in the ab plane and 52 along c, with a harmonic mean of 2.85. Their density-of-states mass, with all bands and valleys, is 4.34 mₑ. At the edge's own wavevector, the next band of its spin lies 0.08 eV lower. Among the states within 0.1 eV of the edge, that vertical distance falls to zero.", "The magnetic cell is twice as large as the crystal's primitive cell. That folds the bands, so the next band can be the same one, brought from another wavevector."]}, "run_times": {"this_property": ["r²SCAN+U+rVV10 single point with band energies, 6 runs (16 atoms, 72 k-points, spin-polarised): from 30 s (bands at 17 k-points) to 2.1 min (bands at 243 k-points) on 16 vCPUs, summing to 7.8 min.", "BoltzTraP2, band interpolation and Boltzmann transport (16 atoms, 20 bands, 574 irreducible k-points): 13 s on 4 vCPUs (AMD EPYC).", "Together these used 2.1 vCPU-hours."]}}